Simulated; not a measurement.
{"material": "amorphous SiO₂/largely crystalline HfO₂ with an oxide layer of 75% Ti and 25% Tb", "family": "dipole layers between amorphous silica and largely crystalline hafnia", "design": {"dopant": "Tb", "codopant": "Ti", "share": 75}, "added_cations_1e14_per_cm2": {"Tb": 1.81, "Ti": 5.44}, "method": "Learned potentials made this structure. NEP89 quenched the two films, and PET-MAD relaxed them, and then, with every mass set to 25 u, melted the middle of the stack at 5000 K, held it at 3200 K for 4.5 ps, cooled it to 1400 K in 9 ps and then to 100 K, and relaxed it. r²SCAN in our DFT code at 500 eV (PAW, Γ point, dipole correction) then relaxed it for up to 12 steps, towards 0.12 eV/Å. Atoms tagged 0 stayed where the potentials put them, and those tagged 2 moved as one body. The undoped stacks' and crystalline oxides' values were calculated beforehand in our DFT code, with the same PAW files. A threshold shift is the vacuum step of a blank, which is the same stack with a layer of HfO₂, less this stack's. The learned potential is poor for open 4f shells, so it melted Y in place of Tb, and only the DFT relaxation tells the two apart. There Tb is trivalent, with its 4f electrons held in the core, so their levels are left out of the gap.", "check_against_measurements": "This method missed its check: for six elements, differences between mean shifts were 0.32 V off, where 0.25 was allowed and predicting no change gives 0.44. That supports a large change's direction, and not its size. The other quantities are unchecked. No measured shift was compared for Tb. Measured with Ti alone, in other stacks: about +0.25 V for 1 nm of its oxide (Maeng et al., Applied Physics Letters 96, 082905, 2010).", "limits": "There is no silicon channel, gate metal or fixed charge, and the layer was put at the interface by hand. The potentials have no explicit long-range electrostatics. PET-MAD's energies favour large dipoles more than r²SCAN's do, so it probably exaggerates differences between layers. The slab's free faces can set its gap. The melt's height is fixed by an assumed volume for each oxide, which the added thickness mostly repeats.", "note": "This is one small glass. Its step scatters from glass to glass by 0.6 to 1.2 V, depending on the layer, so only the mean of many is a prediction. A state's shares are as our DFT code divides it among the atoms, and another division would give other shares.", "caution": "Some of these results are doubtful; see the notes after them.", "zero_of_the_shifts": "The blank only adds HfO₂ to HfO₂, which should shift nothing, yet its vacuum step lies 0.26 ± 0.05 V from that of the stack with no layer, for an unknown cause. So the zero of these shifts is unsure by about that much, and those from the blank were mostly more negative than the measured ones. This layer's mean shift is negative from the blank and positive from the stack with no layer, so the calculation doesn't show which way it moves a threshold.", "threshold_shift_of_all_cells_V": {"mean": -0.127, "standard_error": 0.06, "cells": 128, "mean_from_the_stack_with_no_layer": 0.138}, "r2SCAN": {"vacuum_step_hafnia_less_silica_eV": -1.802, "slab_gap_eV": 3.472, "highest_filled_state_shares": {"O": 0.94, "Si": 0.01, "Hf": 0.02, "Ti": 0.01, "Tb": 0.01}, "lowest_empty_state_shares": {"O": 0.21, "Si": 0.01, "Hf": 0.01, "Ti": 0.76, "Tb": 0.0}, "threshold_shift_V": 0.836, "largest_force_left_eV_per_angstrom": 0.103, "dopants": {"Tb": {"effective_coordination_number": 5.52, "oxygen_bond_angstrom": 2.269, "share_of_its_oxygens_on_Si": 0.1, "share_of_its_oxygens_on_Hf": 0.7}, "Ti": {"effective_coordination_number": 3.91, "oxygen_bond_angstrom": 1.831, "share_of_its_oxygens_on_Si": 0.43, "share_of_its_oxygens_on_Hf": 0.33}}, "Si_O_Si_bridges": 42, "oxygens_on_one_Si": 12, "O_O_bonds": 0}, "HSE06_on_that_structure": {"vacuum_step_hafnia_less_silica_eV": -1.952, "slab_gap_eV": 4.72}, "structure_from_the_learned_potentials": {"cell_angstrom": [10.5, 10.5, 29.0], "elements": "O Si Si Si O O O Si O O O O O O O Si O O Si Si O O Si O O Si O O Si O Si O Si O Si O O O Si O O O O O Si Si O O O Si O O O O Si O O Si O O O O O Si O Si O Si Si Si O O O O Hf O O O Hf Hf O Hf O Hf Hf O O Hf O O O O Hf O O O O Hf Hf O O O Hf O O Hf O O O O Hf O Hf Hf O O Hf Hf Hf O O O O O O O O O Hf O O Hf Hf Hf Hf O O O O Hf O O O O O Ti O Ti O O O O O Tb Ti Ti Ti O Ti O Tb O O O O O O", "tags": "00010101100101010011101101110001011110000001000010010101011110101100010112121211111222221212111212222222112122211212121121221211112122121122211111111111111111111111111", "positions_angstrom": [[7.743, 0.365, 5.571], [9.655, 6.299, 8.19], [7.18, 1.645, 6.446], [8.43, 6.584, 11.108], [1.966, 5.513, 5.773], [2.78, 3.833, 9.763], [10.245, 7.582, 7.405], [2.158, 9.372, 10.322], [3.326, 10.353, 10.868], [6.762, 8.245, 5.377], [7.498, 1.3, 8.024], [9.322, 1.325, 10.441], [8.402, 5.485, 7.539], [1.959, 0.1, 13.386], [0.429, 5.288, 8.112], [7.994, 0.703, 11.208], [3.124, 0.401, 6.798], [3.268, 7.054, 7.536], [1.855, 6.716, 15.13], [2.507, 3.112, 11.18], [6.812, 6.64, 11.007], [9.973, 4.476, 5.82], [5.348, 5.967, 11.09], [4.315, 6.499, 12.226], [5.882, 6.712, 7.364], [8.881, 4.603, 13.377], [8.932, 7.879, 11.918], [7.328, 10.154, 10.123], [1.796, 0.036, 7.668], [5.55, 1.588, 6.247], [4.544, 6.226, 8.122], [0.702, 10.05, 10.621], [3.195, 3.532, 8.214], [9.186, 6.65, 9.681], [1.524, 4.131, 13.773], [8.452, 10.385, 12.553], [10.426, 4.28, 13.757], [1.057, 1.199, 8.562], [6.973, 10.341, 8.573], [4.412, 6.795, 5.237], [4.245, 4.676, 7.74], [9.366, 8.758, 5.386], [4.045, 2.17, 8.323], [5.559, 4.372, 11.337], [7.913, 9.271, 5.966], [8.308, 4.665, 6.142], [7.144, 5.593, 5.339], [2.264, 9.379, 8.713], [3.798, 2.25, 11.792], [2.872, 6.86, 5.958], [5.365, 10.351, 8.215], [4.64, 6.367, 9.702], [7.734, 9.245, 7.615], [2.35, 7.962, 11.102], [6.051, 6.814, 5.752], [1.23, 2.131, 11.025], [7.751, 3.126, 6.116], [8.354, 8.836, 13.091], [7.241, 7.722, 16.174], [2.144, 7.355, 13.662], [4.993, 3.506, 13.972], [1.903, 3.441, 7.202], [8.821, 5.21, 11.874], [0.908, 4.65, 6.679], [2.133, 4.26, 12.272], [3.19, 7.649, 12.469], [0.64, 10.018, 6.697], [0.274, 8.526, 6.205], [4.538, 0.976, 7.365], [0.406, 1.071, 10.115], [1.712, 7.989, 5.568], [5.033, 6.119, 15.069], [6.112, 5.986, 18.104], [2.209, 5.834, 21.941], [1.838, 0.596, 18.133], [10.182, 2.339, 21.735], [8.698, 0.693, 19.83], [2.21, 9.335, 21.944], [4.818, 2.511, 19.715], [4.942, 5.836, 19.685], [3.63, 4.307, 19.665], [10.112, 5.879, 19.488], [0.857, 7.655, 20.017], [3.675, 9.334, 23.342], [6.34, 0.591, 22.24], [7.455, 2.342, 21.942], [4.927, 5.84, 21.758], [6.34, 7.589, 22.24], [6.031, 9.302, 18.176], [4.97, 0.588, 23.714], [8.889, 6.24, 17.595], [7.786, 4.091, 23.758], [9.868, 9.378, 19.585], [0.304, 6.799, 15.572], [3.131, 1.937, 18.888], [7.452, 9.34, 21.945], [2.188, 5.143, 14.845], [3.675, 2.333, 23.342], [8.932, 2.339, 23.322], [10.224, 7.589, 23.689], [7.784, 0.592, 23.757], [10.181, 5.838, 21.735], [3.674, 5.834, 23.339], [4.927, 9.339, 21.758], [8.515, 9.419, 18.05], [5.732, 7.913, 14.894], [2.527, 7.583, 23.758], [4.608, 9.29, 15.74], [2.527, 4.084, 23.758], [4.971, 7.585, 23.715], [1.095, 0.584, 22.223], [8.966, 4.181, 19.54], [2.047, 7.776, 18.227], [1.095, 4.084, 22.22], [0.698, 9.335, 17.977], [2.527, 0.584, 23.763], [9.925, 2.381, 19.507], [8.932, 5.838, 23.322], [2.216, 3.914, 18.287], [6.141, 4.124, 20.126], [10.226, 4.086, 23.69], [8.844, 7.543, 19.789], [10.223, 0.589, 23.69], [4.971, 4.088, 23.716], [6.126, 7.6, 20.132], [4.928, 2.341, 21.759], [5.789, 0.555, 20.07], [2.7, 0.76, 16.234], [4.789, 9.178, 19.667], [1.27, 5.783, 18.209], [2.21, 2.333, 21.944], [7.42, 7.648, 18.275], [1.095, 7.585, 22.22], [8.931, 9.338, 23.322], [7.236, 0.584, 18.325], [7.454, 5.839, 21.943], [0.902, 3.998, 20.065], [8.568, 2.145, 17.687], [7.785, 7.588, 23.757], [6.34, 4.09, 22.241], [10.18, 9.339, 21.735], [0.792, 2.428, 17.935], [0.781, 0.595, 19.981], [4.795, 0.866, 13.936], [6.677, 3.828, 16.04], [1.38, 1.071, 14.849], [3.714, 4.039, 16.903], [4.742, 0.51, 15.688], [6.811, 1.735, 11.632], [10.182, 1.137, 15.232], [3.649, 7.345, 19.388], [2.653, 7.378, 16.364], [6.529, 0.735, 16.192], [8.148, 2.039, 15.383], [5.524, 2.894, 12.365], [5.008, 4.396, 15.581], [3.571, 0.177, 12.646], [3.162, 9.652, 18.634], [9.018, 7.042, 15.567], [6.805, 8.469, 13.371], [7.35, 4.129, 18.076], [4.08, 8.909, 13.0], [1.917, 2.685, 14.347], [8.004, 3.285, 13.597], [8.427, 5.785, 14.44], [6.026, 2.292, 18.236], [9.158, 8.549, 14.467]]}, "structure_after_r2SCAN": {"cell_angstrom": [10.5, 10.5, 29.0], "elements": "O Si Si Si O O O Si O O O O O O O Si O O Si Si O O Si O O Si O O Si O Si O Si O Si O O O Si O O O O O Si Si O O O Si O O O O Si O O Si O O O O O Si O Si O Si Si Si O O O O Hf O O O Hf Hf O Hf O Hf Hf O O Hf O O O O Hf O O O O Hf Hf O O O Hf O O Hf O O O O Hf O Hf Hf O O Hf Hf Hf O O O O O O O O O Hf O O Hf Hf Hf Hf O O O O Hf O O O O O Ti O Ti O O O O O Tb Ti Ti Ti O Ti O Tb O O O O O O", "tags": "00010101100101010011101101110001011110000001000010010101011110101100010112121211111222221212111212222222112122211212121121221211112122121122211111111111111111111111111", "positions_angstrom": [[7.743, 0.365, 5.571], [9.655, 6.299, 8.19], [7.18, 1.645, 6.446], [8.545, 6.751, 11.096], [1.966, 5.513, 5.773], [2.802, 3.915, 9.736], [10.245, 7.582, 7.405], [2.271, 9.489, 10.316], [3.473, 10.489, 10.759], [6.762, 8.245, 5.377], [7.498, 1.3, 8.024], [9.402, 1.435, 10.344], [8.402, 5.485, 7.539], [2.244, 0.284, 13.317], [0.429, 5.288, 8.112], [8.086, 0.845, 11.129], [3.124, 0.401, 6.798], [3.268, 7.054, 7.536], [2.099, 6.971, 15.091], [2.567, 3.24, 11.17], [6.927, 6.776, 11.035], [9.973, 4.476, 5.82], [5.476, 6.08, 11.065], [4.478, 6.626, 12.221], [5.882, 6.712, 7.364], [9.112, 4.844, 13.363], [9.098, 8.075, 11.82], [7.369, 10.241, 10.129], [1.796, 0.036, 7.668], [5.55, 1.588, 6.247], [4.544, 6.226, 8.122], [0.841, 10.176, 10.701], [3.195, 3.532, 8.214], [9.216, 6.743, 9.645], [1.741, 4.373, 13.746], [8.629, 10.603, 12.482], [10.648, 4.534, 13.79], [1.057, 1.199, 8.562], [6.973, 10.341, 8.573], [4.412, 6.795, 5.237], [4.245, 4.676, 7.74], [9.366, 8.758, 5.386], [4.045, 2.17, 8.323], [5.687, 4.488, 11.3], [7.913, 9.271, 5.966], [8.308, 4.665, 6.142], [7.144, 5.593, 5.339], [2.264, 9.379, 8.713], [3.883, 2.401, 11.751], [2.872, 6.86, 5.958], [5.365, 10.351, 8.215], [4.722, 6.426, 9.69], [7.734, 9.245, 7.615], [2.539, 8.097, 11.09], [6.051, 6.814, 5.752], [1.294, 2.25, 11.035], [7.751, 3.126, 6.116], [8.573, 9.054, 12.993], [7.509, 8.06, 16.076], [2.353, 7.607, 13.628], [5.177, 3.69, 13.92], [1.903, 3.441, 7.202], [9.034, 5.413, 11.858], [0.908, 4.65, 6.679], [2.264, 4.455, 12.212], [3.408, 7.822, 12.435], [0.64, 10.018, 6.697], [0.274, 8.526, 6.205], [4.538, 0.976, 7.365], [0.49, 1.161, 10.128], [1.712, 7.989, 5.568], [5.293, 6.381, 14.97], [6.397, 6.385, 17.977], [2.517, 6.234, 21.818], [2.153, 0.986, 18.019], [10.49, 2.739, 21.612], [9.001, 1.071, 19.731], [2.518, 9.735, 21.821], [5.122, 2.912, 19.59], [5.251, 6.226, 19.568], [3.947, 4.709, 19.523], [10.414, 6.255, 19.37], [1.174, 8.05, 19.898], [3.984, 9.733, 23.219], [6.648, 0.99, 22.117], [7.763, 2.742, 21.819], [5.236, 6.24, 21.635], [6.648, 7.988, 22.117], [6.327, 9.688, 18.066], [5.279, 0.987, 23.591], [9.16, 6.576, 17.515], [8.094, 4.49, 23.636], [10.182, 9.766, 19.457], [0.556, 7.079, 15.54], [3.427, 2.326, 18.789], [7.761, 9.74, 21.822], [2.419, 5.392, 14.808], [3.984, 2.733, 23.219], [9.24, 2.739, 23.2], [10.533, 7.989, 23.566], [8.092, 0.991, 23.634], [10.489, 6.238, 21.612], [3.982, 6.234, 23.217], [5.235, 9.739, 21.636], [8.816, 9.805, 17.936], [5.971, 8.18, 14.819], [2.836, 7.983, 23.635], [4.902, 9.614, 15.653], [2.836, 4.484, 23.635], [5.279, 7.985, 23.592], [1.404, 0.984, 22.1], [9.284, 4.554, 19.438], [2.359, 8.166, 18.133], [1.404, 4.484, 22.097], [1.011, 9.72, 17.849], [2.835, 0.983, 23.64], [10.235, 2.758, 19.385], [9.24, 6.238, 23.199], [2.51, 4.291, 18.172], [6.456, 4.525, 20.0], [10.534, 4.485, 23.568], [9.163, 7.932, 19.667], [10.531, 0.988, 23.567], [5.279, 4.487, 23.593], [6.444, 7.992, 20.012], [5.236, 2.74, 21.636], [6.102, 0.946, 19.957], [3.052, 1.075, 16.127], [5.094, 9.564, 19.553], [1.568, 6.164, 18.115], [2.518, 2.732, 21.821], [7.718, 8.038, 18.168], [1.403, 7.985, 22.097], [9.239, 9.738, 23.199], [7.524, 0.963, 18.246], [7.762, 6.239, 21.82], [1.219, 4.369, 19.949], [8.884, 2.512, 17.592], [8.094, 7.988, 23.634], [6.648, 4.489, 22.118], [10.489, 9.738, 21.612], [1.098, 2.806, 17.805], [1.09, 0.987, 19.856], [5.105, 1.086, 13.734], [6.958, 4.121, 15.918], [1.702, 1.283, 14.769], [4.013, 4.338, 16.808], [5.038, 0.828, 15.52], [6.936, 1.905, 11.557], [10.535, 1.325, 15.24], [3.972, 7.738, 19.258], [2.936, 7.676, 16.278], [6.794, 1.074, 16.097], [8.492, 2.277, 15.316], [5.623, 3.008, 12.316], [5.289, 4.656, 15.476], [3.817, 0.338, 12.512], [3.454, 10.043, 18.556], [9.27, 7.341, 15.475], [7.031, 8.688, 13.294], [7.665, 4.53, 17.939], [4.336, 9.076, 12.921], [2.163, 2.92, 14.273], [8.275, 3.504, 13.557], [8.654, 6.053, 14.391], [6.336, 2.675, 18.127], [9.426, 8.81, 14.346]]}, "notes_on_the_results": {"known_limit": "Where our DFT code holds a lanthanide's 4f shell in the core, it uses pslibrary's PAW files with an added f projector. That projector was set by agreement with VASP, so a repeat in VASP isn't wholly independent. "}, "run_times": ["melt and quench of 2 cells with the learned potential PET-MAD, 64 runs (167 atoms): 2,082 to 5,155 s each on 4 vCPUs (AMD EPYC, Intel Xeon).", "r²SCAN relaxation in our DFT code, 128 runs (167 atoms): 120 to 1,335 s each on 16 vCPUs (AMD EPYC, Intel Xeon).", "HSE06 single point in our DFT code, 4 runs (167 atoms): 457 to 1,070 s each on 16 vCPUs (AMD EPYC, Intel Xeon)."]}